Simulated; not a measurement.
{"formula": "BaNbF6", "space_group": "C2/m", "property": "phonon spectrum", "method": {"name": "harmonic phonons by finite displacements in r²SCAN", "program": "Our DFT code for the forces and phonopy 4.13 for the interpolation, with our own scripts for the force constants and sums", "known_error": "In our tests of r²SCAN, 11 of 136 crystals with a measured structure had an imaginary mode, and in 7 crystals whose lowest mode was at 20i to 73i cm⁻¹, VASP's lay within 9 cm⁻¹ of it."}, "notes": ["The force constants are from frozen waves at 6 distinct wavevectors, on a superlattice that is at least 9 Å across.", "The LO–TO splitting is from Born charges and ε∞ found by perturbation theory in our DFT code with PBEsol+U, on the crystal as relaxed in PBEsol+U, with a U of 3.5 eV on Nb, so the longitudinal modes and the highest frequency are less sure than the rest.", "The optical frequencies at Γ are without the shift of the longitudinal modes.", "The zone's boundary is listed only where a wave doubles the cell.", "The dispersion's lines are in the reciprocal axes of the conventional cell, and run from Γ up to the wave that doubles the primitive cell. A point with * is interpolated, which is least sure for the lowest branches, and can make a real mode imaginary. At ζ = 0 the longitudinal modes have their shift for that direction. On a superlattice under 10 Å across, a low mode with * can be off by half or more, as one was in our test of HfVGe. A mode with * that lies below the lowest calculated one may be the interpolation's own error.", "A negative frequency is an imaginary one.", "Wavevectors q are in the reciprocal axes of the conventional cell.", "The remaining notes are on the crystal's structure and ground state.", "r²SCAN can choose the wrong magnetic order, or give one to a crystal that really has none."], "caution": "Some of these results are doubtful; see the notes after them.", "values": {"has_imaginary_modes": true, "most_imaginary_frequency_cm-1": -77, "most_imaginary_at": "q = (1, 0, 0)", "highest_frequency_cm-1": 625, "optical_frequencies_at_gamma_cm-1": [-49, 82, 96, 101, 110, 139, 152, 164, 183, 192, 208, 236, 243, 250, 274, 307, 457, 471, 503, 520, 608], "highest_longitudinal_frequency_at_gamma_cm-1": 625, "frequencies_at_zone_boundary_cm-1": {"q = (1, 0, 0)": [-77, 38, 45, 68, 78, 110, 112, 126, 127, 128, 129, 163, 164, 198, 220, 253, 278, 286, 308, 459, 498, 545, 575, 600], "q = (0, 0, 1/2)": [-72, 60, 73, 78, 93, 93, 94, 113, 128, 146, 156, 192, 195, 212, 215, 227, 245, 293, 323, 442, 481, 536, 599, 607], "q = (1, 0, 1/2)": [-58, 61, 64, 64, 73, 100, 105, 106, 113, 146, 150, 169, 191, 209, 233, 239, 263, 313, 413, 469, 476, 518, 534, 602], "q = (1/2, 1/2, 0)": [-44, 65, 66, 72, 85, 90, 101, 112, 125, 139, 168, 178, 199, 207, 227, 248, 254, 289, 308, 438, 496, 514, 601, 622], "q = (1/2, 1/2, 1/2)": [40, 53, 57, 72, 86, 93, 105, 110, 128, 132, 160, 172, 180, 216, 217, 250, 262, 290, 387, 453, 488, 541, 552, 600]}, "dispersion_cm-1": {"(ζ, 0, 0)": {"ζ = 0": [-49, 0, 0, 0, 96, 98, 110, 139, 150, 152, 164, 184, 192, 208, 236, 243, 250, 286, 307, 457, 484, 520, 596, 608], "ζ = 1/4*": [-38, -16, 27, 52, 92, 93, 109, 134, 142, 155, 166, 183, 189, 210, 220, 249, 254, 288, 306, 449, 490, 530, 593, 611], "ζ = 1/2*": [-43, 48, 55, 72, 79, 85, 114, 114, 130, 157, 164, 165, 194, 199, 212, 249, 265, 290, 306, 441, 495, 551, 587, 607], "ζ = 3/4*": [-65, 46, 64, 74, 77, 90, 104, 120, 128, 134, 161, 165, 165, 200, 217, 251, 274, 288, 307, 448, 496, 566, 569, 602], "ζ = 1": [-77, 38, 45, 68, 78, 110, 112, 126, 127, 128, 129, 163, 164, 198, 220, 253, 278, 286, 308, 459, 498, 545, 575, 600]}, "(0, ζ, 0)": {"ζ = 0": [-49, 0, 0, 0, 82, 101, 110, 134, 139, 164, 174, 183, 196, 208, 243, 244, 250, 274, 307, 457, 471, 503, 608, 625], "ζ = 1/4*": [-31, -17, 30, 48, 68, 93, 116, 122, 140, 165, 174, 181, 183, 212, 234, 245, 256, 277, 303, 460, 470, 511, 606, 622], "ζ = 1/2*": [-63, 42, 48, 75, 85, 90, 102, 116, 134, 159, 161, 171, 174, 215, 215, 249, 267, 281, 301, 466, 470, 528, 601, 610], "ζ = 3/4*": [-77, 38, 58, 66, 83, 108, 113, 114, 130, 136, 140, 166, 167, 201, 218, 252, 275, 285, 305, 461, 486, 541, 587, 601], "ζ = 5/6*": [-78, 38, 56, 62, 81, 110, 115, 119, 129, 130, 135, 165, 165, 199, 219, 252, 277, 286, 306, 460, 492, 543, 581, 601], "ζ = 1": [-77, 38, 45, 68, 78, 110, 112, 126, 127, 128, 129, 163, 164, 198, 220, 253, 278, 286, 308, 459, 498, 545, 575, 600]}, "(0, 0, ζ)": {"ζ = 0": [-49, 0, 0, 0, 91, 96, 110, 131, 139, 152, 167, 192, 208, 211, 236, 243, 250, 281, 307, 457, 479, 520, 596, 608], "ζ = 1/8*": [-37, 19, 23, 36, 89, 90, 102, 130, 136, 155, 167, 191, 203, 217, 230, 241, 248, 283, 309, 455, 480, 523, 596, 608], "ζ = 1/4*": [34, 38, 46, 55, 69, 87, 94, 122, 135, 158, 163, 190, 198, 220, 222, 232, 246, 287, 315, 450, 480, 529, 598, 607], "ζ = 3/8*": [-55, 53, 66, 73, 85, 89, 96, 109, 133, 152, 158, 192, 194, 214, 221, 226, 245, 292, 321, 444, 481, 534, 599, 607], "ζ = 1/2": [-72, 60, 73, 78, 93, 93, 94, 113, 128, 146, 156, 192, 195, 212, 215, 227, 245, 293, 323, 442, 481, 536, 599, 607]}}, "density_of_states": {"bin_width_cm-1": 40, "percent_of_modes": [2, 12, 16, 10, 10, 9, 8, 5, 2, 1, 2, 3, 4, 4, 3, 4], "percent_imaginary": 3.6}, "mean_frequency_cm-1": null, "zero_point_energy_meV_per_atom": null, "vibrational_entropy_J_per_K_mol_atoms": null, "isochoric_heat_capacity_J_per_K_mol_atoms": null}, "structure": {"cell": {"a": 6.718, "b": 7.646, "c": 4.822, "beta": 100.92}, "sites": [["Ba", "2a", 0, 0, 0], ["Nb", "2d", 0, 0.5, 0.5], ["F", "4i", 0.2131, 0, 0.5624], ["F", "8j", 0.1041, 0.317, 0.7775]], "relaxed_in": "r²SCAN", "starting_structure": "a calculated one from the Open Quantum Materials Database"}, "ground_state": {"method": "r²SCAN", "program": "our DFT code", "energy_above_hull_meV_per_atom": 39, "magnetic_order": "ferromagnetic", "kind_of_order_is_decided_in_this_method": false}, "notes_on_the_results": {"notes": ["There are imaginary modes at 5 of the 6 wavevectors that were calculated. The lowest calculated mode is 77i cm⁻¹ at the zone-boundary point q = (1, 0, 0). It has 100% of its kinetic energy on F. F moves furthest. So the crystal would distort at 0 K, unless zero-point motion prevents it. Heat can make such a structure stable, which harmonic phonons can't show.", "The sums over the modes don't count as values, since they need every mode to be real. With every imaginary mode, which is 3.6% of all, taken as a real one of the same size, the sums over the zone give a mean frequency of 235 cm⁻¹, a zero-point energy of 43.6 meV per atom, and at 298 K an entropy of 30.9 and a heat capacity of 21.7 J/(K·mol of atoms). The lowest gap in the spectrum runs from 413 to 427 cm⁻¹.", "The forces are those of its calculated ferromagnetic order at 0 K.", "The remaining notes are on the crystal's structure and ground state.", "The magnetic order is undecided, since the lowest states are too close to rank with confidence.", "The gap depends on the order: in r²SCAN and on the same k-points, another state, with opposed spins and no net moment, has a gap that is 0.09 eV wider.", "Without a U, the gap in r²SCAN of a compound with moments on an open d shell can be several times too narrow."]}, "run_times": {"this_property": ["Our DFT code, r²SCAN single point, 69 runs (spin-polarised): from 20 s (8 atoms, 480 k-points) to 2.8 min (16 atoms, 240 k-points) on 16 vCPUs, summing to 95 min.", "Our DFT code, PBEsol+U single point, 4 runs (8 atoms, spin-polarised): from 6 s (48 k-points, light settings) to 9 s (75 k-points) on 4 vCPUs (AMD EPYC), summing to 28 s.", "Our DFT code, PBEsol+U search for the lowest filling of the orbitals, 2 runs (8 atoms, 3×3×3 k-mesh, spin-polarised, light settings): 4 to 13 s each on 4 vCPUs (AMD EPYC).", "Our DFT code, PBEsol+U relaxation (8 atoms, 75 k-points, spin-polarised, 9 steps): 18 s on 4 vCPUs (AMD EPYC).", "Our DFT code, PBEsol+U relaxation (8 atoms, 360 k-points, spin-polarised, 2 steps): 13 s on 16 vCPUs (AMD EPYC).", "Our DFT code, PBEsol+U single point with band energies (8 atoms, 360 k-points, bands at 147 k-points, spin-polarised): 14 s on 16 vCPUs (AMD EPYC).", "Our DFT code, PBEsol+U single point with band energies (8 atoms, 360 k-points, bands at 44 k-points, spin-polarised): 22 s on 4 vCPUs (AMD EPYC).", "Our DFT code, PBEsol+U DFPT permittivity and Born charges with their ground state (8 atoms, 128 k-points, further k-points of its own for the field's response, spin-polarised): 30 s on 16 vCPUs (Intel Xeon).", "phonopy, phonon spectrum and thermal properties from given force constants (8 atoms): 2 s on 4 vCPUs (AMD EPYC).", "phonopy, phonon density of states from given force constants (8 atoms): 2 s on 4 vCPUs (AMD EPYC).", "phonopy, phonon dispersion from given force constants (8 atoms): 2 s on 4 vCPUs (AMD EPYC).", "Together these used 26 vCPU-hours."]}}